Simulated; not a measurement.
{"property": "binding of a point defect to a dislocation", "host": "Ge", "host_structure": "diamond-cubic", "dislocation": "90° Shockley partial", "burgers_vector": "1/6⟨112⟩, 2.32 Å long", "line": "⟨110⟩", "glide_plane": "{111}", "form": "glide set, with the double-period reconstruction", "defect": "Si in place of Ge", "series": ["Substitutes for Ge, and its vacancy, at the 90° Shockley partial (double period) in Ge, by defect", "Si in place of Ge at the dislocations of Ge, by dislocation", "Substitutional Si at the 90° Shockley partial (double period) in diamond-cubic elements, by host"], "definition": "The defect's energy in the perfect crystal less that at its best place found at the core, each over the same cell without it, so that a positive value means attraction. The defect is defined by the atoms added and removed, and may take any shape. The main value has the Fermi level at the middle of each method's own gap, and on each side the charge that HSE06 makes stable there, among those found. The cores' own bands keep their filling.", "cell": "A periodic cell of 576 atoms, 16.1 Å long along the line, has two straight dislocations of opposite sign, joined by a ribbon of intrinsic stacking fault. Each lies 20 Å from the nearest other, and the cell was strained to cancel its mean stress, except along the line. One dislocation takes the defect.", "method": "Plane-wave PAW DFT in our DFT code, at 0 K, with no vibrations or spin–orbit coupling. Every run has a cutoff of 330 eV (the middle of its fade, and below the program's default for many elements), with our DFT code's larger frozen core for Ge, and Gaussian smearing of 0.01 eV. r²SCAN relaxed the structures, at its own lattice. The values in HSE06 and a dielectric-dependent r²SCAN hybrid (5.6% exact exchange, which is 1/ε∞ in r²SCAN) are single points on those. Each supercell's energy follows our DFT code's search for lower electronic states, magnetic ones included. The reference is a perfect supercell of 576 atoms with the same length along the line. Forces are under 0.02 eV/Å, at the k-point (¼, ¼, ¼). Charged cells have Kumagai and Oba's correction, with r²SCAN's static permittivity (a mean of 17.7), and the two cells are aligned by the potential at the atoms farthest from the cores. A charge counts only where our own test finds its carriers bound to the defect, and not spread through the cell or along a core. A carrier that only a hybrid's own relaxation would trap is missed.", "search": "At the core the learned potential PET-MAD made 79 relaxations, from unlike sites and from random leaps. At each charge of the main search another learned potential relaxed 59 starts. DFT relaxed 12 structures: the lowest of those and some sites picked for their strain or bonding, and at other charges its own lowest and some with a bond opened. The perfect crystal was searched likewise, with 3 in DFT.", "known_errors": "This kind of calculation missed its small check against measurements. In Si, r²SCAN binds neutral O 44% and neutral B 90% more strongly than measured, and neutral Au 53% more weakly, though measurements average over sites. A weaker check of sites, mostly against images of nitride alloys, passed with 9 of 10: in eight cases in GaN, AlN and diamond (four from one experiment) r²SCAN puts the solute on the observed side of the core, as its size alone would, and in GaN it picks the dislocation that gathers more Al, but not the one that gathers more Mg. Binding energies in other hosts, and the charge levels, are unchecked. In 15 repeats, a cell with 1.8 times the atoms changed r²SCAN's binding by 0.025 eV (3%) on average, and by up to 0.08 eV (20%) for a charged dopant in GaAs. In 5, a longer line changed it by 0.016 eV (1%) on average. In 29 random cases, two searches from different seeds, one twice as wide and neither with exchanges of atoms, gave main values within 0.05 eV in 25. For a vacancy and an interstitial in SiC they differed by 0.6 and 0.7 eV (19 and 66%). In 6 cases the energy at some charge differed by over 0.1 eV, so the other charges and the levels are less sure. On 67 bindings in 14 semiconductors, r²SCAN in VASP differed by 0.024 eV (2%) on average, and at most by 0.18 eV (43%), for Cu in InP. That leaves out five in which VASP ended in another spin state, and those in which it gave no value. In 58 tests of r²SCAN, PBEsol and RPBE on small cells, these settings gave forces within 0.5% of those at 600 eV with the default cores.", "doubts": ["Some of these results are doubtful; see the notes after them."], "charge": {"at_the_core": 0, "in_the_perfect_crystal": 0}, "binding_energy_eV": {"r²SCAN": 0.08, "HSE06": 0.08, "dielectric-dependent r²SCAN hybrid": 0.08}, "agreement": "All find attraction. They span 0.00 eV, or 0% of their mean size.", "by_charge": {"+2": {"r²SCAN at the core": "leaves holes in a band", "r²SCAN in the perfect crystal": "leaves holes in a band"}, "0": {"r²SCAN at the core": "4 Ge at 2.36–2.40 Å, 0.0 μB", "r²SCAN in the perfect crystal": "4 Ge at 2.42 Å, 0.0 μB", "binding_eV": {"r²SCAN": 0.08, "HSE06": 0.08}}, "−2": {"r²SCAN at the core": "leaves electrons in a band", "r²SCAN in the perfect crystal": "leaves electrons in a band"}}, "charge_levels": {"about": "Transitions between the charges that count, in eV above the perfect crystal's valence edge, so with no shallow, hydrogen-like ones. HSE06 has only the charges that r²SCAN makes stable in or near its gap, at the core or in the crystal. The core's are given only within the window in which the clean core stays neutral, as judged by the clean array's bands and by opening a bond to trap two carriers.", "r²SCAN": {"crystal's_gap": 0.34, "in_the_perfect_crystal": "none found", "window": [0.02, 0.24], "at_the_core": "none found", "binding_eV_with_the_Fermi_level_at_the_window's_ends": [0.08, 0.08]}, "HSE06": {"crystal's_gap": 0.77, "in_the_perfect_crystal": "none found", "window": [0.04, 0.61], "at_the_core": "none found", "binding_eV_with_the_Fermi_level_at_the_window's_ends": [0.08, 0.08]}}, "by_place": {"about": "r²SCAN's binding at each unlike place that it relaxed, with the charge 0 there and in the perfect crystal.", "columns": ["x from the core's middle (Å)", "y", "the clean site's volume (% over the crystal's)", "nearest atoms", "binding (eV)"], "rows": [[-2.2, -3.9, -5.8, "4 Ge at 2.36–2.40 Å", 0.08], [1.2, -3.8, -5.1, "4 Ge at 2.36–2.40 Å", 0.07], [-3.2, -3.0, -3.7, "4 Ge at 2.38–2.41 Å", 0.05], [-9.2, 9.4, 0.2, "4 Ge at 2.42 Å", 0.0, "between the dislocations"], [0.8, -0.7, 0.6, "4 Ge at 2.39–2.48 Å", -0.03], [2.4, 3.5, 7.2, "4 Ge at 2.43–2.54 Å", -0.11]]}, "structures_in_r²SCAN": {"about": "Of the main states. Atoms are given in Å from the guest, with z along the line, and at the core y normal to {111}. The crystal's nearest neighbours are 2.46 Å apart. A Löwdin charge depends on its basis, and suits only a comparison of the two places.", "clean_core": {"period_ang": 8.03, "in_8.03_ang_of_line": {"rings_of_3_4_5_or_7_atoms": {"5": 4, "7": 8}, "atoms_without_their_four_usual_neighbours": {}}, "shortest_and_longest_bonds_ang": {"Ge–Ge": [2.4, 2.58]}, "least_and_greatest_bond_angle_deg": [94, 134]}, "at_the_core": {"ang_from_the_core's_middle": 4.5, "side": "the extra half-plane's (compressed)", "clean_site's_Voronoi_volume_percent_over_the_crystal's": -5.8, "clean_site's_neighbours": {"Ge": 4}, "electron's_potential_energy_at_the_clean_site_over_the_far_atoms'_eV": 0.22, "nearest_atoms": "4 Ge at 2.36–2.40 Å", "ang_off_its_site": 0.01, "host_atoms_that_moved_over_0.3_bonds": 0, "Lowdin_charge_e": 0.14, "moment_added_to_the_cell_muB": 0.0, "atoms": ["Si 0.00 0.00 0.00", "Ge 2.19 0.87 0.15", "Ge -0.03 -2.37 -0.02", "Ge -1.07 0.85 1.95", "Ge -1.00 0.96 -1.96", "Ge 1.66 3.23 0.69", "Ge -0.66 3.24 1.71", "Ge 3.38 0.04 -1.87", "Ge 1.10 -3.14 2.01", "Ge -3.33 0.18 -2.02", "Ge -2.33 -3.14 -0.02", "Ge 1.11 -3.17 -2.02", "Ge -3.38 0.12 1.99", "Ge 3.37 0.05 2.11", "Ge 0.04 0.15 -4.00", "Ge 0.04 0.15 4.02", "Ge -0.76 3.43 -2.07"]}, "in_the_perfect_crystal": {"nearest_atoms": "4 Ge at 2.42 Å", "ang_off_its_site": 0.0, "host_atoms_that_moved_over_0.3_bonds": 0, "Lowdin_charge_e": 0.13, "moment_added_to_the_cell_muB": 0.0, "relaxation_volume_from_the_cell's_pressure_ang3": -3.3, "atoms": ["Si 0.00 0.00 0.00", "Ge 0.00 2.42 0.00", "Ge -2.28 -0.81 0.00", "Ge 1.14 -0.81 -1.97", "Ge 1.14 -0.81 1.97", "Ge -3.47 0.00 -2.00", "Ge -3.47 0.00 2.00", "Ge -2.31 -3.27 0.00", "Ge 1.16 -3.27 -2.00", "Ge 1.16 -3.27 2.00", "Ge 3.47 0.00 2.00", "Ge 3.47 0.00 -2.00", "Ge -1.16 3.27 2.00", "Ge 2.31 3.27 0.00", "Ge -1.16 3.27 -2.00", "Ge 0.00 0.00 -4.01", "Ge 0.00 0.00 4.01"]}}, "notes_on_the_results": {"doubts": ["Our DFT code warned of gap_may_close in HSE06 and the dielectric-dependent r²SCAN hybrid."]}, "run_times": ["r²SCAN relaxation of the host alone in the dipole's cell, with a search for lower electronic states, in our DFT code (576 atoms): 376 s on 32 vCPUs (AMD EPYC).", "a search of a defect's sites and shapes, with the learned potential PET-MAD, 2 runs (576 atoms): 164 to 285 s each on 16 vCPUs (AMD EPYC).", "r²SCAN relaxation of the defect in the dipole's cell, with a search for lower electronic states, in our DFT code, 12 runs (576 atoms): 403 to 782 s each on 32 vCPUs (AMD EPYC, Intel Xeon).", "relaxations with a learned potential, and not DFT, 6 runs (576 atoms): 4 to 9 s each on one shared H100.", "HSE06 single point of the defect in the dipole's cell, with a search for lower electronic states, in our DFT code (576 atoms): 47 s on one H200.", "HSE06 single point of the host alone in the dipole's cell, with a search for lower electronic states, in our DFT code (576 atoms): 48 s on one H200.", "r²SCAN relaxation of carriers that the clean core traps, in the dipole's cell, with a search for lower electronic states, in our DFT code, 2 runs (576 atoms): 417 to 443 s each on 32 vCPUs (AMD EPYC).", "dielectric-dependent r²SCAN hybrid single point of the defect in the dipole's cell, with a search for lower electronic states, in our DFT code (576 atoms): 61 s on one H200.", "dielectric-dependent r²SCAN hybrid single point of the host alone in the dipole's cell, with a search for lower electronic states, in our DFT code (576 atoms): 61 s on one H200.", "r²SCAN relaxation of the host alone in the perfect supercell, with a search for lower electronic states, in our DFT code (576 atoms): 359 s on 32 vCPUs (AMD EPYC).", "r²SCAN relaxation of the defect in the perfect supercell, with a search for lower electronic states, in our DFT code, 3 runs (576 atoms): 532 to 672 s each on 32 vCPUs (AMD EPYC, Intel Xeon).", "HSE06 single point of the defect in the perfect supercell, with a search for lower electronic states, in our DFT code (576 atoms): 44 s on one H200.", "HSE06 single point of the host alone in the perfect supercell, with a search for lower electronic states, in our DFT code (576 atoms): 46 s on one H200.", "dielectric-dependent r²SCAN hybrid single point of the defect in the perfect supercell, with a search for lower electronic states, in our DFT code (576 atoms): 62 s on one H200.", "dielectric-dependent r²SCAN hybrid single point of the host alone in the perfect supercell, with a search for lower electronic states, in our DFT code (576 atoms): 62 s on one H200."]}